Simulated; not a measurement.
{"formula": "C7H15BF3N3O3S", "space_group": "P-1", "property": "spin–orbit splittings at the band edges", "method": {"name": "r²SCAN with spin–orbit coupling", "program": "dft", "known_error": "In our tests on 11 semiconductors with no atom heavier than tellurium, r²SCAN's split-off energies were typically 5% under the measured ones (in Carrier and Wei, arXiv:cond-mat/0403409), while its gaps are usually too narrow, and its spin splittings have had only one test against measurement (Sakano et al., arXiv:1205.3005)."}, "notes": ["The bands, and so the gap, were made self-consistent with spin–orbit coupling, with no atom moved.", "The crystal has an inversion, which with time reversal keeps every level twofold, so no band's spins are split.", "Coordinates of k are in the reciprocal axes of the conventional cell.", "The remaining notes are on the crystal's structure and ground state.", "In a crystal of molecules, the gap in r²SCAN+rVV10 was typically 35 to 45% narrower than by G₀W₀ in our tests."], "caution": "The crystal's structure or ground state is in some doubt; see the notes after the results.", "structure": {"cell": {"a": 8.462, "b": 9.229, "c": 9.811, "alpha": 114.37, "beta": 91.19, "gamma": 117.34}, "sites": [["C", "2i", -0.0339, 0.1312, 0.2096], ["C", "2i", 0.1743, 0.9565, 0.5925], ["C", "2i", 0.2378, 0.6428, 0.2225], ["C", "2i", 0.3294, 0.1445, 0.8371], ["C", "2i", 0.3046, 0.5477, 0.6037], ["C", "2i", 0.332, 0.1001, 0.5983], ["C", "2i", 0.3958, 0.6108, 0.1846], ["H", "2i", 0.0583, 0.8704, 0.2839], ["H", "2i", 0.0825, 0.9211, 0.9137], ["H", "2i", 0.0281, 0.2331, 0.9452], ["H", "2i", -0.0098, 0.2711, 0.2723], ["H", "2i", 0.061, 0.8389, 0.4954], ["H", "2i", 0.1055, 0.4037, 0.85], ["H", "2i", 0.0916, 0.1298, 0.2329], ["H", "2i", 0.1152, 0.51, 0.193], ["H", "2i", 0.1785, 0.6418, 0.0191], ["H", "2i", 0.2683, 0.7354, 0.3458], ["H", "2i", 0.3045, 0.8506, 0.1648], ["H", "2i", 0.3681, 0.2017, 0.9615], ["H", "2i", 0.3833, 0.1292, 0.5074], ["H", "2i", 0.3734, 0.5396, 0.0591], ["H", "2i", 0.4032, 0.5237, 0.2298], ["B", "2i", 0.0157, 0.7402, 0.1572], ["O", "2i", 0.3465, 0.7814, 0.8861], ["O", "2i", 0.385, 0.2388, 0.1828], ["O", "2i", 0.504, 0.097, 0.2852], ["N", "2i", 0.1765, 0.9869, 0.742], ["N", "2i", 0.1936, 0.7214, 0.1336], ["N", "2i", 0.4261, 0.2165, 0.7526], ["S", "2i", 0.4581, 0.7746, 0.7763], ["F", "2i", 0.133, 0.5164, 0.578], ["F", "2i", 0.2963, 0.4081, 0.6207], ["F", "2i", 0.3626, 0.542, 0.4763]], "relaxed_in": "r²SCAN+rVV10", "starting_structure": "a measured one from the Crystallography Open Database"}, "values": {"r²SCAN_gap_without_the_coupling_eV": 5.2, "r²SCAN_gap_with_the_coupling_eV": 5.2, "valence_top_at": "near k = (0.04, 0.08, −0.25)", "conduction_bottom_at": "zone-boundary point k = (0, 0.5, −0.5)", "valence_spin_splitting_meV": 0, "valence_spin_splitting_coefficient_α_eV_Å": 0, "conduction_spin_splitting_meV": 0, "conduction_spin_splitting_coefficient_α_eV_Å": 0}, "ground_state": {"method": "r²SCAN+rVV10", "program": "dft", "energy_above_hull_meV_per_atom": 362, "magnetic_order": "none"}, "notes_on_the_results": {"notes": ["Without the coupling, neither edge is a threefold level that lies clear of the other bands, so no split-off energy is given.", "The remaining notes are on the crystal's structure and ground state.", "The crystal's relaxation moved far from the starting structure.", "Its volume ends 6% smaller than in the measured structure from which it began. The calculation leaves out thermal and zero-point expansion."]}, "run_times": {"this_property": ["r²SCAN single point, 2 runs (66 atoms): 15 s (3×3×3 k-mesh) and 20 s (80 k-points) on 16 vCPUs.", "r²SCAN single point with band energies, 2 runs (66 atoms, 3×3×3 k-mesh): 22 s (bands at 96 k-points) and 30 s (bands at 38 k-points) on 16 vCPUs.", "r²SCAN+SOC single point with band energies (66 atoms, 3×3×3 k-mesh, with a search for the band edges over many further k-points): 22 s on 16 vCPUs (AMD EPYC).", "Together these used 29 vCPU-minutes."]}}